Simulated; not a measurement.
{"series": "dissociative adsorption, as the site's atoms change (reaction: GeH₄(g) → GeH₃* + H*; crystal: Si; face: (001)-2×1; cover of the other sites: none; site: the two atoms of one dimer)", "what_changes": "the site's atoms", "about": "These values are gathered from the members' own records, and the series may have further members that aren't given here. A pair of members is compared in the methods that have both. The methods disagree on it if two put it in opposite orders, each by more than any stated margin, and it's otherwise too close to tell if one is within that margin. Signs are counted likewise. A percentage is null where the mean size is within the margin. Agreement between methods doesn't show that they're right.", "quantities": [{"quantity": "the barrier from the lowest earlier minimum on the surface to the saddle, in eV", "methods_and_checks": ["Plane-wave PAW DFT on slabs in the DFT code, with no zero-point terms. A learned potential proposed the structures, r²SCAN+rVV10 converged them, and any other method is a single point on those. This sort of step missed our check against measurements. Against 3 measured activation energies of hydrides' and HCl's sticking on Si(001) and Ge(001), with zero-point terms added and the lowest of our mechanisms for each, r²SCAN+rVV10 was off by 0.33 eV on average (98% of their mean size), and too low in each. On the same structures the error was 0.26 eV (77%) in HSE06-D3(BJ), 0.21 eV (62%) in rev-vdW-DF2, 0.19 eV (57%) in RPBE. An apparent activation energy of sticking is only a rough measure of the saddle's energy from the gas. RPBE has no dispersion term, so can put a state that dispersion binds, as it does a large adsorbed molecule, far too high. The methods' agreement is therefore also counted without it."], "members": [{"member": "at the two atoms of one dimer (bare Ge and bare Ge)", "r²SCAN+rVV10": 0.6, "HSE06-D3(BJ)": 0.7, "rev-vdW-DF2": 0.66, "RPBE": 0.55}, {"member": "at the two atoms of one dimer (bare Si and bare As)", "note": "Its own record lists a doubt. Its reaction energy is for the product in which GeH₃ goes to the As atom and H to the Si atom, and its other values are for a path on which GeH₃ goes to the Si atom and H to the As atom. The program warned of one of its states in HSE06-D3(BJ).", "r²SCAN+rVV10": 0.86, "HSE06-D3(BJ)": 0.8, "rev-vdW-DF2": 0.78, "RPBE": 0.93}, {"member": "at the two atoms of one dimer (bare Si and bare C)", "note": "Its own record lists a doubt. Its reaction energy is for the product in which GeH₃ goes to the Si atom and H to the C atom, and its other values are for a path on which GeH₃ goes to the C atom and H to the Si atom.", "r²SCAN+rVV10": 0.32, "HSE06-D3(BJ)": 0.26, "rev-vdW-DF2": 0.36, "RPBE": 0.35}, {"member": "at the two atoms of one dimer (bare Si and bare Ga)", "r²SCAN+rVV10": 0.57, "HSE06-D3(BJ)": 0.66, "rev-vdW-DF2": 0.5, "RPBE": 0.48}, {"member": "at the two atoms of one dimer (bare Si and bare Ge)", "r²SCAN+rVV10": 0.45, "HSE06-D3(BJ)": 0.53, "rev-vdW-DF2": 0.49, "RPBE": 0.33}, {"member": "at the two atoms of one dimer (bare Si and bare P)", "note": "The program warned of one of its states in HSE06-D3(BJ).", "r²SCAN+rVV10": 0.32, "HSE06-D3(BJ)": 0.28, "rev-vdW-DF2": 0.31, "RPBE": 0.36}, {"member": "at the two atoms of one dimer (bare Si and bare Sb)", "note": "Its own record says why its value may be off, so it's left out here."}, {"member": "at the two atoms of one dimer (bare Si and bare Si)", "r²SCAN+rVV10": 0.32, "HSE06-D3(BJ)": 0.33, "rev-vdW-DF2": 0.34, "RPBE": 0.34}, {"member": "at the two atoms of one dimer (bare Si and bare Sn)", "note": "Its own record says why its value may be off, so it's left out here."}], "agreement": {"margin": 0.03, "all methods but RPBE": {"on_each_member's_sign": {"agree": 7, "disagree": 0}, "on_each_pair's_order": {"agree": 16, "disagree": 0, "too_close_to_tell": 5}}, "all methods": {"on_each_member's_sign": {"agree": 7, "disagree": 0}, "on_each_pair's_order": {"agree": 13, "disagree": 0, "too_close_to_tell": 8}}, "HSE06-D3(BJ) against r²SCAN+rVV10": {"on_each_member's_sign": {"agree": 7, "disagree": 0}, "on_each_pair's_order": {"agree": 17, "disagree": 0, "too_close_to_tell": 4}, "mean_difference": 0.0171, "mean_absolute_difference_as_percent_of_the_mean_size": 12.8, "mean_absolute_difference_in_changes_between_members_as_percent_of_their_mean_size": 37.0}, "rev-vdW-DF2 against r²SCAN+rVV10": {"on_each_member's_sign": {"agree": 7, "disagree": 0}, "on_each_pair's_order": {"agree": 16, "disagree": 0, "too_close_to_tell": 5}, "mean_difference": 0.0, "mean_absolute_difference_as_percent_of_the_mean_size": 9.3, "mean_absolute_difference_in_changes_between_members_as_percent_of_their_mean_size": 28.4}, "RPBE against r²SCAN+rVV10": {"on_each_member's_sign": {"agree": 7, "disagree": 0}, "on_each_pair's_order": {"agree": 14, "disagree": 0, "too_close_to_tell": 7}, "mean_difference": -0.0143, "mean_absolute_difference_as_percent_of_the_mean_size": 12.2, "mean_absolute_difference_in_changes_between_members_as_percent_of_their_mean_size": 37.4}}}, {"quantity": "the largest rise on the whole way from the reactants to the products, any desorption included, in eV", "methods_and_checks": ["Plane-wave PAW DFT on slabs in the DFT code, with no zero-point terms. A learned potential proposed the structures, r²SCAN+rVV10 converged them, and any other method is a single point on those. This sort of step missed our check against measurements. Against 3 measured activation energies of hydrides' and HCl's sticking on Si(001) and Ge(001), with zero-point terms added and the lowest of our mechanisms for each, r²SCAN+rVV10 was off by 0.33 eV on average (98% of their mean size), and too low in each. On the same structures the error was 0.26 eV (77%) in HSE06-D3(BJ), 0.21 eV (62%) in rev-vdW-DF2, 0.19 eV (57%) in RPBE. An apparent activation energy of sticking is only a rough measure of the saddle's energy from the gas. RPBE has no dispersion term, so can put a state that dispersion binds, as it does a large adsorbed molecule, far too high. The methods' agreement is therefore also counted without it."], "members": [{"member": "at the two atoms of one dimer (bare Ge and bare Ge)", "r²SCAN+rVV10": 0.6, "HSE06-D3(BJ)": 0.7, "rev-vdW-DF2": 0.66, "RPBE": 0.66}, {"member": "at the two atoms of one dimer (bare Si and bare As)", "note": "Its own record lists a doubt. Its reaction energy is for the product in which GeH₃ goes to the As atom and H to the Si atom, and its other values are for a path on which GeH₃ goes to the Si atom and H to the As atom. The program warned of one of its states in HSE06-D3(BJ).", "r²SCAN+rVV10": 0.86, "HSE06-D3(BJ)": 0.8, "rev-vdW-DF2": 0.78, "RPBE": 1.07}, {"member": "at the two atoms of one dimer (bare Si and bare C)", "note": "Its own record lists a doubt. Its reaction energy is for the product in which GeH₃ goes to the Si atom and H to the C atom, and its other values are for a path on which GeH₃ goes to the C atom and H to the Si atom.", "r²SCAN+rVV10": 0.32, "HSE06-D3(BJ)": 0.26, "rev-vdW-DF2": 0.36, "RPBE": 0.4}, {"member": "at the two atoms of one dimer (bare Si and bare Ga)", "r²SCAN+rVV10": 0.57, "HSE06-D3(BJ)": 0.66, "rev-vdW-DF2": 0.5, "RPBE": 0.53}, {"member": "at the two atoms of one dimer (bare Si and bare Ge)", "r²SCAN+rVV10": 0.45, "HSE06-D3(BJ)": 0.53, "rev-vdW-DF2": 0.49, "RPBE": 0.39}, {"member": "at the two atoms of one dimer (bare Si and bare P)", "note": "The program warned of one of its states in HSE06-D3(BJ).", "r²SCAN+rVV10": 0.32, "HSE06-D3(BJ)": 0.28, "rev-vdW-DF2": 0.31, "RPBE": 0.54}, {"member": "at the two atoms of one dimer (bare Si and bare Sb)", "note": "Its own record says why its value may be off, so it's left out here."}, {"member": "at the two atoms of one dimer (bare Si and bare Si)", "r²SCAN+rVV10": 0.32, "HSE06-D3(BJ)": 0.33, "rev-vdW-DF2": 0.34, "RPBE": 0.34}, {"member": "at the two atoms of one dimer (bare Si and bare Sn)", "note": "Its own record says why its value may be off, so it's left out here."}], "agreement": {"margin": 0.03, "all methods but RPBE": {"on_each_member's_sign": {"agree": 7, "disagree": 0}, "on_each_pair's_order": {"agree": 16, "disagree": 0, "too_close_to_tell": 5}}, "all methods": {"on_each_member's_sign": {"agree": 7, "disagree": 0}, "on_each_pair's_order": {"agree": 13, "disagree": 4, "too_close_to_tell": 4}}, "HSE06-D3(BJ) against r²SCAN+rVV10": {"on_each_member's_sign": {"agree": 7, "disagree": 0}, "on_each_pair's_order": {"agree": 17, "disagree": 0, "too_close_to_tell": 4}, "mean_difference": 0.0171, "mean_absolute_difference_as_percent_of_the_mean_size": 12.8, "mean_absolute_difference_in_changes_between_members_as_percent_of_their_mean_size": 37.0}, "rev-vdW-DF2 against r²SCAN+rVV10": {"on_each_member's_sign": {"agree": 7, "disagree": 0}, "on_each_pair's_order": {"agree": 16, "disagree": 0, "too_close_to_tell": 5}, "mean_difference": 0.0, "mean_absolute_difference_as_percent_of_the_mean_size": 9.3, "mean_absolute_difference_in_changes_between_members_as_percent_of_their_mean_size": 28.4}, "RPBE against r²SCAN+rVV10": {"on_each_member's_sign": {"agree": 7, "disagree": 0}, "on_each_pair's_order": {"agree": 14, "disagree": 1, "too_close_to_tell": 6}, "mean_difference": 0.07, "mean_absolute_difference_as_percent_of_the_mean_size": 20.1, "mean_absolute_difference_in_changes_between_members_as_percent_of_their_mean_size": 57.6}}}, {"quantity": "the saddle's energy from the gas, in eV", "methods_and_checks": ["Plane-wave PAW DFT on slabs in the DFT code, with no zero-point terms. A learned potential proposed the structures, r²SCAN+rVV10 converged them, and any other method is a single point on those. This sort of step missed our check against measurements. Against 3 measured activation energies of hydrides' and HCl's sticking on Si(001) and Ge(001), with zero-point terms added and the lowest of our mechanisms for each, r²SCAN+rVV10 was off by 0.33 eV on average (98% of their mean size), and too low in each. On the same structures the error was 0.26 eV (77%) in HSE06-D3(BJ), 0.21 eV (62%) in rev-vdW-DF2, 0.19 eV (57%) in RPBE. An apparent activation energy of sticking is only a rough measure of the saddle's energy from the gas. RPBE has no dispersion term, so can put a state that dispersion binds, as it does a large adsorbed molecule, far too high. The methods' agreement is therefore also counted without it."], "members": [{"member": "at the two atoms of one dimer (bare Ge and bare Ge)", "r²SCAN+rVV10": 0.15, "HSE06-D3(BJ)": 0.14, "rev-vdW-DF2": 0.27, "RPBE": 0.66}, {"member": "at the two atoms of one dimer (bare Si and bare As)", "note": "Its own record lists a doubt. Its reaction energy is for the product in which GeH₃ goes to the As atom and H to the Si atom, and its other values are for a path on which GeH₃ goes to the Si atom and H to the As atom. The program warned of one of its states in HSE06-D3(BJ).", "r²SCAN+rVV10": 0.77, "HSE06-D3(BJ)": 0.71, "rev-vdW-DF2": 0.61, "RPBE": 1.07}, {"member": "at the two atoms of one dimer (bare Si and bare C)", "note": "Its own record lists a doubt. Its reaction energy is for the product in which GeH₃ goes to the Si atom and H to the C atom, and its other values are for a path on which GeH₃ goes to the C atom and H to the Si atom.", "r²SCAN+rVV10": -0.12, "HSE06-D3(BJ)": -0.28, "rev-vdW-DF2": -0.04, "RPBE": 0.4}, {"member": "at the two atoms of one dimer (bare Si and bare Ga)", "r²SCAN+rVV10": 0.17, "HSE06-D3(BJ)": 0.15, "rev-vdW-DF2": 0.15, "RPBE": 0.53}, {"member": "at the two atoms of one dimer (bare Si and bare Ge)", "r²SCAN+rVV10": -0.09, "HSE06-D3(BJ)": -0.12, "rev-vdW-DF2": 0.02, "RPBE": 0.39}, {"member": "at the two atoms of one dimer (bare Si and bare P)", "note": "The program warned of one of its states in HSE06-D3(BJ).", "r²SCAN+rVV10": 0.16, "HSE06-D3(BJ)": 0.11, "rev-vdW-DF2": 0.11, "RPBE": 0.54}, {"member": "at the two atoms of one dimer (bare Si and bare Sb)", "note": "Its own record says why its value may be off, so it's left out here."}, {"member": "at the two atoms of one dimer (bare Si and bare Si)", "r²SCAN+rVV10": -0.13, "HSE06-D3(BJ)": -0.21, "rev-vdW-DF2": -0.06, "RPBE": 0.3}, {"member": "at the two atoms of one dimer (bare Si and bare Sn)", "note": "Its own record says why its value may be off, so it's left out here."}], "agreement": {"margin": 0.03, "all methods but RPBE": {"on_each_member's_sign": {"agree": 6, "disagree": 0, "too_close_to_tell": 1}, "on_each_pair's_order": {"agree": 16, "disagree": 0, "too_close_to_tell": 5}}, "all methods": {"on_each_member's_sign": {"agree": 4, "disagree": 3}, "on_each_pair's_order": {"agree": 16, "disagree": 1, "too_close_to_tell": 4}}, "HSE06-D3(BJ) against r²SCAN+rVV10": {"on_each_member's_sign": {"agree": 7, "disagree": 0}, "on_each_pair's_order": {"agree": 16, "disagree": 0, "too_close_to_tell": 5}, "mean_difference": -0.0586, "mean_absolute_difference_as_percent_of_the_mean_size": 25.8, "mean_absolute_difference_in_changes_between_members_as_percent_of_their_mean_size": 17.0}, "rev-vdW-DF2 against r²SCAN+rVV10": {"on_each_member's_sign": {"agree": 6, "disagree": 0, "too_close_to_tell": 1}, "on_each_pair's_order": {"agree": 16, "disagree": 0, "too_close_to_tell": 5}, "mean_difference": 0.0214, "mean_absolute_difference_as_percent_of_the_mean_size": 38.4, "mean_absolute_difference_in_changes_between_members_as_percent_of_their_mean_size": 35.7}, "RPBE against r²SCAN+rVV10": {"on_each_member's_sign": {"agree": 4, "disagree": 3}, "on_each_pair's_order": {"agree": 16, "disagree": 0, "too_close_to_tell": 5}, "mean_difference": 0.426, "mean_absolute_difference_as_percent_of_the_mean_size": 187.4, "mean_absolute_difference_in_changes_between_members_as_percent_of_their_mean_size": 30.0}}}, {"quantity": "the adsorption energy, in eV", "methods_and_checks": ["Plane-wave PAW DFT on slabs in the DFT code, with no zero-point terms. A learned potential proposed the structures, r²SCAN+rVV10 converged them, and any other method is a single point on those. This sort of step missed our check against measurements. Against 3 measured activation energies of hydrides' and HCl's sticking on Si(001) and Ge(001), with zero-point terms added and the lowest of our mechanisms for each, r²SCAN+rVV10 was off by 0.33 eV on average (98% of their mean size), and too low in each. On the same structures the error was 0.26 eV (77%) in HSE06-D3(BJ), 0.21 eV (62%) in rev-vdW-DF2, 0.19 eV (57%) in RPBE. An apparent activation energy of sticking is only a rough measure of the saddle's energy from the gas. RPBE has no dispersion term, so can put a state that dispersion binds, as it does a large adsorbed molecule, far too high. The methods' agreement is therefore also counted without it."], "members": [{"member": "at the two atoms of one dimer (bare Ge and bare Ge)", "r²SCAN+rVV10": -0.45, "HSE06-D3(BJ)": -0.56, "rev-vdW-DF2": -0.39, "RPBE": 0.11}, {"member": "at the two atoms of one dimer (bare Si and bare As)", "note": "Its own record lists a doubt. Its reaction energy is for the product in which GeH₃ goes to the As atom and H to the Si atom, and its other values are for a path on which GeH₃ goes to the Si atom and H to the As atom. The program warned of one of its states in HSE06-D3(BJ).", "r²SCAN+rVV10": -0.09, "HSE06-D3(BJ)": -0.09, "rev-vdW-DF2": -0.16, "RPBE": 0.15}, {"member": "at the two atoms of one dimer (bare Si and bare C)", "note": "Its own record lists a doubt. Its reaction energy is for the product in which GeH₃ goes to the Si atom and H to the C atom, and its other values are for a path on which GeH₃ goes to the C atom and H to the Si atom.", "r²SCAN+rVV10": -0.44, "HSE06-D3(BJ)": -0.54, "rev-vdW-DF2": -0.41, "RPBE": 0.04}, {"member": "at the two atoms of one dimer (bare Si and bare Ga)", "r²SCAN+rVV10": -0.4, "HSE06-D3(BJ)": -0.51, "rev-vdW-DF2": -0.35, "RPBE": 0.05}, {"member": "at the two atoms of one dimer (bare Si and bare Ge)", "r²SCAN+rVV10": -0.53, "HSE06-D3(BJ)": -0.65, "rev-vdW-DF2": -0.47, "RPBE": 0.06}, {"member": "at the two atoms of one dimer (bare Si and bare P)", "note": "The program warned of one of its states in HSE06-D3(BJ).", "r²SCAN+rVV10": -0.16, "HSE06-D3(BJ)": -0.18, "rev-vdW-DF2": -0.2, "RPBE": 0.17}, {"member": "at the two atoms of one dimer (bare Si and bare Sb)", "note": "Its own record lists a doubt. On a finer k-mesh, r²SCAN+rVV10 gives -0.38 eV. Its reaction energy is for the product in which GeH₃ goes to the Sb atom and H to the Si atom, and its other values are for a path on which GeH₃ goes to the Si atom and H to the Sb atom. The program warned of one of its states in HSE06-D3(BJ).", "r²SCAN+rVV10": -0.3, "HSE06-D3(BJ)": -0.34, "rev-vdW-DF2": -0.35, "RPBE": 0.08}, {"member": "at the two atoms of one dimer (bare Si and bare Si)", "r²SCAN+rVV10": -0.45, "HSE06-D3(BJ)": -0.54, "rev-vdW-DF2": -0.4, "RPBE": -0.04}, {"member": "at the two atoms of one dimer (bare Si and bare Sn)", "note": "Its own record lists a doubt. Its reaction energy is for the product in which GeH₃ goes to the Sn atom and H to the Si atom, and its other values are for a path on which GeH₃ goes to the Si atom and H to the Sn atom.", "r²SCAN+rVV10": -0.56, "HSE06-D3(BJ)": -0.69, "rev-vdW-DF2": -0.47, "RPBE": 0.11}], "agreement": {"margin": 0.03, "all methods but RPBE": {"on_each_member's_sign": {"agree": 9, "disagree": 0}, "on_each_pair's_order": {"agree": 29, "disagree": 0, "too_close_to_tell": 7}}, "all methods": {"on_each_member's_sign": {"agree": 1, "disagree": 8}, "on_each_pair's_order": {"agree": 17, "disagree": 6, "too_close_to_tell": 13}}, "HSE06-D3(BJ) against r²SCAN+rVV10": {"on_each_member's_sign": {"agree": 9, "disagree": 0}, "on_each_pair's_order": {"agree": 30, "disagree": 0, "too_close_to_tell": 6}, "mean_difference": -0.08, "mean_absolute_difference_as_percent_of_the_mean_size": 21.3, "mean_absolute_difference_in_changes_between_members_as_percent_of_their_mean_size": 29.3}, "rev-vdW-DF2 against r²SCAN+rVV10": {"on_each_member's_sign": {"agree": 9, "disagree": 0}, "on_each_pair's_order": {"agree": 31, "disagree": 0, "too_close_to_tell": 5}, "mean_difference": 0.02, "mean_absolute_difference_as_percent_of_the_mean_size": 14.8, "mean_absolute_difference_in_changes_between_members_as_percent_of_their_mean_size": 35.6}, "RPBE against r²SCAN+rVV10": {"on_each_member's_sign": {"agree": 1, "disagree": 8}, "on_each_pair's_order": {"agree": 18, "disagree": 5, "too_close_to_tell": 13}, "mean_difference": 0.457, "mean_absolute_difference_as_percent_of_the_mean_size": 121.6, "mean_absolute_difference_in_changes_between_members_as_percent_of_their_mean_size": 87.7}}}, {"quantity": "the reaction energy, in eV", "methods_and_checks": ["Plane-wave PAW DFT on slabs in the DFT code, with no zero-point terms. A learned potential proposed the structures, r²SCAN+rVV10 converged them, and any other method is a single point on those. This sort of step missed our check against measurements. Against 3 measured activation energies of hydrides' and HCl's sticking on Si(001) and Ge(001), with zero-point terms added and the lowest of our mechanisms for each, r²SCAN+rVV10 was off by 0.33 eV on average (98% of their mean size), and too low in each. On the same structures the error was 0.26 eV (77%) in HSE06-D3(BJ), 0.21 eV (62%) in rev-vdW-DF2, 0.19 eV (57%) in RPBE. An apparent activation energy of sticking is only a rough measure of the saddle's energy from the gas. RPBE has no dispersion term, so can put a state that dispersion binds, as it does a large adsorbed molecule, far too high. The methods' agreement is therefore also counted without it."], "members": [{"member": "at the two atoms of one dimer (bare Ge and bare Ge)", "r²SCAN+rVV10": -1.77, "HSE06-D3(BJ)": -1.85, "rev-vdW-DF2": -1.46, "RPBE": -1.07}, {"member": "at the two atoms of one dimer (bare Si and bare As)", "note": "Its own record lists a doubt. Its reaction energy is for the product in which GeH₃ goes to the As atom and H to the Si atom, and its other values are for a path on which GeH₃ goes to the Si atom and H to the As atom. The program warned of one of its states in HSE06-D3(BJ).", "r²SCAN+rVV10": -1.36, "HSE06-D3(BJ)": -1.47, "rev-vdW-DF2": -1.27, "RPBE": -0.79}, {"member": "at the two atoms of one dimer (bare Si and bare C)", "note": "Its own record lists a doubt. Its reaction energy is for the product in which GeH₃ goes to the Si atom and H to the C atom, and its other values are for a path on which GeH₃ goes to the C atom and H to the Si atom.", "r²SCAN+rVV10": -2.51, "HSE06-D3(BJ)": -2.69, "rev-vdW-DF2": -2.32, "RPBE": -1.96}, {"member": "at the two atoms of one dimer (bare Si and bare Ga)", "r²SCAN+rVV10": -1.62, "HSE06-D3(BJ)": -1.68, "rev-vdW-DF2": -1.49, "RPBE": -1.11}, {"member": "at the two atoms of one dimer (bare Si and bare Ge)", "r²SCAN+rVV10": -2.1, "HSE06-D3(BJ)": -2.15, "rev-vdW-DF2": -1.81, "RPBE": -1.43}, {"member": "at the two atoms of one dimer (bare Si and bare P)", "note": "The program warned of one of its states in HSE06-D3(BJ).", "r²SCAN+rVV10": -1.6, "HSE06-D3(BJ)": -1.72, "rev-vdW-DF2": -1.53, "RPBE": -1.01}, {"member": "at the two atoms of one dimer (bare Si and bare Sb)", "note": "Its own record lists a doubt. On a finer k-mesh, r²SCAN+rVV10 gives -1.0 eV. Its reaction energy is for the product in which GeH₃ goes to the Sb atom and H to the Si atom, and its other values are for a path on which GeH₃ goes to the Si atom and H to the Sb atom. The program warned of one of its states in HSE06-D3(BJ).", "r²SCAN+rVV10": -0.92, "HSE06-D3(BJ)": -1.02, "rev-vdW-DF2": -0.85, "RPBE": -0.46}, {"member": "at the two atoms of one dimer (bare Si and bare Si)", "r²SCAN+rVV10": -2.36, "HSE06-D3(BJ)": -2.41, "rev-vdW-DF2": -2.13, "RPBE": -1.77}, {"member": "at the two atoms of one dimer (bare Si and bare Sn)", "note": "Its own record lists a doubt. Its reaction energy is for the product in which GeH₃ goes to the Sn atom and H to the Si atom, and its other values are for a path on which GeH₃ goes to the Si atom and H to the Sn atom.", "r²SCAN+rVV10": -1.83, "HSE06-D3(BJ)": -1.88, "rev-vdW-DF2": -1.55, "RPBE": -1.2}], "agreement": {"margin": 0.03, "all methods but RPBE": {"on_each_member's_sign": {"agree": 9, "disagree": 0}, "on_each_pair's_order": {"agree": 31, "disagree": 1, "too_close_to_tell": 4}}, "all methods": {"on_each_member's_sign": {"agree": 9, "disagree": 0}, "on_each_pair's_order": {"agree": 31, "disagree": 3, "too_close_to_tell": 2}}, "HSE06-D3(BJ) against r²SCAN+rVV10": {"on_each_member's_sign": {"agree": 9, "disagree": 0}, "on_each_pair's_order": {"agree": 34, "disagree": 0, "too_close_to_tell": 2}, "mean_difference": -0.0889, "mean_absolute_difference_as_percent_of_the_mean_size": 5.0, "mean_absolute_difference_in_changes_between_members_as_percent_of_their_mean_size": 8.4}, "rev-vdW-DF2 against r²SCAN+rVV10": {"on_each_member's_sign": {"agree": 9, "disagree": 0}, "on_each_pair's_order": {"agree": 32, "disagree": 1, "too_close_to_tell": 3}, "mean_difference": 0.184, "mean_absolute_difference_as_percent_of_the_mean_size": 10.3, "mean_absolute_difference_in_changes_between_members_as_percent_of_their_mean_size": 19.9}, "RPBE against r²SCAN+rVV10": {"on_each_member's_sign": {"agree": 9, "disagree": 0}, "on_each_pair's_order": {"agree": 34, "disagree": 1, "too_close_to_tell": 1}, "mean_difference": 0.586, "mean_absolute_difference_as_percent_of_the_mean_size": 32.8, "mean_absolute_difference_in_changes_between_members_as_percent_of_their_mean_size": 15.3}}}]}